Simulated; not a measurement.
{"formula": "Ca2ZnPtO6", "space_group": "P2_1/c", "property": "magnetic ground state among collinear orders", "method": {"name": "r²SCAN", "program": "dft", "known_error": "On oxides and halides that come out as metals without a U in our tests, it told rightly whether a magnet has a net moment or is an antiferromagnet in 25 of 44, and gave moments to 32 of 38 that have no magnetic order. Its competing phases and elements may have used any of our builds. Put on one zero, their energies agreed within 0.13 meV per atom in nine of ten, but about one magnetic run in fifty ended in another state."}, "notes": ["The moments are spins alone, and a site's is that within a sphere whose radius is about 0.4 of its atom's shortest bond.", "A label such as O1 counts that element's sites, in the structure's order.", "The values with spin–orbit coupling rest on a further run, with no atom moved and the spins started along c. All the others leave it out.", "Without a U, r²SCAN can turn an insulating oxide or halide with moments into a metal.", "The magnetic orders were compared without spin–orbit coupling, which is strong on Pt, and can change which is lowest.", "r²SCAN can give a metal moments that are too large, or that the real one lacks, and can choose the wrong order."], "caution": "Some of these results are doubtful; see the notes after them.", "structure": {"cell": {"a": 5.393, "b": 5.614, "c": 9.351, "beta": 125.09}, "sites": [["Ca", "4e", 0.233, 0.0631, 0.7482], ["Zn", "2a", 0, 0, 0], ["Pt", "2d", 0.5, 0, 0.5], ["O", "4e", 0.1554, 0.1922, 0.4512], ["O", "4e", 0.2603, 0.7094, 0.4469], ["O", "4e", 0.354, 0.0313, 0.2547]], "relaxed_in": "r²SCAN", "starting_structure": "a calculated one from the Alexandria database"}, "values": {"magnetic_order": "ferromagnetic", "kind_of_order_is_decided_in_this_method": true, "net_moment_μB_per_formula_unit": 2.0, "magnetisation_T": 0.2, "site_moments_μB": {"Pt": 0.56, "O1": 0.19, "O2": 0.21, "O3": 0.18}, "spin_polarisation_at_fermi_level_percent": -88, "with_spin_orbit": {"sizes_of_spin_moments_μB": {"Pt": 0.37, "O": 0.12}, "net_spin_moment_μB_per_formula_unit": 1.3}, "without_it_on_the_same_k_points": {"sizes_of_spin_moments_μB": {"Pt": 0.56, "O": 0.19}, "net_spin_moment_μB_per_formula_unit": 2.0}, "list_of_orders": [{"order": "parallel spins", "energy_meV_per_magnetic_atom": 0}, {"order": "spins opposed in half of the Pt–Pt pairs at 5.39 Å, 1/4 at 5.46 Å and none at 5.61 Å", "energy_meV_per_magnetic_atom": 12.6}, {"order": "spins opposed in all of the Pt–Pt pairs at 5.39 Å, half at 5.46 Å and none at 5.61 Å", "energy_meV_per_magnetic_atom": 18.3}, {"order": "spins opposed in none of the Pt–Pt pairs at 5.39 Å, half at 5.46 Å and none at 5.61 Å", "energy_meV_per_magnetic_atom": 22}]}, "ground_state": {"method": "r²SCAN", "program": "dft", "energy_above_hull_meV_per_atom": 78}, "notes_on_the_results": {"notes": ["By their coarse meshes of k-points, the list's energies can be several meV off.", "The polarisation is averaged over about 0.1 eV, and is negative since it favours the minority spin.", "This is the lowest state found from ten collinear starts. The list's distances and energies, per Pt, are from rougher runs with fewer k-points, on the structure relaxed from parallel spins. With the two compared states relaxed and with the full k-points, the best other state of short period (spins opposed in all of the pairs at 5.39 Å, half at 5.46 Å and none at 5.61 Å) lies 13.3 meV per Pt higher. An order that turns over less often, as with two layers up and two down, or unevenly, as with one spin in four, lies closer to parallel spins, at +11.9 meV per Pt with the full k-points, but isn't counted as the best other state. The list leaves out further states, from +25 up.", "The majority spin has a gap of 2.55 eV, with the Fermi level within 0.05 eV of its lower edge.", "By the formula's charges, its Pt has four 5d electrons, and in an octahedron spin–orbit coupling usually leaves such an ion with no moment (J = 0). So the real crystal may well have no moments on Pt, and no order of them. In our tests K₂OsBr₆ and Ba₂YIrO₆ kept their moments even with the coupling, though both are really non-magnetic (Warzanowski et al., doi:10.1103/PhysRevB.108.125120, 2023; and Hammerath et al., arXiv:1707.06027, 2017)."]}}